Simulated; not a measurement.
{"formula": "NaScSi2O6", "space_group": "C2/c", "property": "Seebeck coefficient against doping and temperature", "of": {"carriers": "electrons"}, "method": {"name": "Boltzmann equation at a constant relaxation time, on r²SCAN's bands with spin–orbit coupling", "program": "The DFT code and BoltzTraP2 26.3.1", "known_error": "In our only tests with gaps over 1 eV in r²SCAN, on three oxides and TiCoSb, whose gaps reach 2.2 eV, it fell short of all 14 measured coefficients, typically by a third."}, "notes": ["BoltzTraP2 interpolated the bands from 107 k-points that symmetry leaves distinct, and misses further points near the edges by about 2 meV.", "Each mass is that of one parabolic band with as many electrons and the same conductivity or Seebeck coefficient.", "The values without an axis are for grains of all orientations side by side. In so low a symmetry the axes are the conductivity's principal ones, which are found anew at each doping and temperature.", "While one sign of carrier conducts, the coefficient depends on how the relaxation time changes with energy, and not on its length. The second set of values has scattering in proportion to the density of states, which in doped crystals missed measurements by more, nearly always falling short, and sometimes had the wrong sign.", "Doping only moves the Fermi level in the static crystal's bands, which is crude at 10²¹ per cm³. Phonon drag and polarons are left out, and whether the crystal can be so doped or so heated isn't calculated.", "The remaining notes are on the crystal's structure and ground state.", "The gap in r²SCAN is typically 20 to 30% too narrow, by our tests."], "caution": "Some of these results are doubtful; see the notes after them.", "values": {"net_doping_per_cm3": [1e+18, 1e+19, 1e+20, 1e+21], "seebeck_coefficient_microvolt_per_K": {"300 K": [-766, -568, -371, -181], "600 K": [-825, -627, -428, -230], "900 K": [-843, -645, -446, -246]}, "seebeck_coefficient_with_scattering_by_density_of_states_microvolt_per_K": {"300 K": [-725, -526, -331, -156], "600 K": [-815, -616, -419, -225], "900 K": [-841, -643, -445, -246]}, "seebeck_coefficient_by_axis_microvolt_per_K": {"best conducting": {"300 K": [-785, -586, -389, -199], "600 K": [-837, -639, -440, -240], "900 K": [-850, -651, -453, -251]}, "second": {"300 K": [-720, -522, -323, -122], "600 K": [-766, -568, -369, -168], "900 K": [-798, -600, -401, -202]}, "third": {"300 K": [-722, -524, -326, -129], "600 K": [-781, -583, -384, -187], "900 K": [-819, -620, -422, -225]}}, "conductivity_over_relaxation_time_1e18_per_ohm_m_s": {"300 K": [0.0044, 0.044, 0.44, 4.1], "600 K": [0.0036, 0.036, 0.36, 3.5], "900 K": [0.003, 0.03, 0.3, 2.9]}, "conductivity_over_relaxation_time_by_axis_1e18_per_ohm_m_s": {"best conducting": {"300 K": [0.0094, 0.094, 0.94, 9.3], "600 K": [0.0088, 0.088, 0.88, 8.7], "900 K": [0.0077, 0.077, 0.77, 7.5]}, "second": {"300 K": [0.0022, 0.022, 0.21, 1.7], "600 K": [0.0011, 0.011, 0.11, 0.95], "900 K": [0.00074, 0.0074, 0.073, 0.65]}, "third": {"300 K": [0.0016, 0.016, 0.16, 1.3], "600 K": [0.00091, 0.0091, 0.089, 0.79], "900 K": [0.00064, 0.0064, 0.064, 0.58]}}, "fermi_level_above_the_conduction_band_bottom_eV": {"300 K": [-0.17, -0.11, -0.05, 0.02], "600 K": [-0.39, -0.27, -0.15, -0.03], "900 K": [-0.63, -0.45, -0.27, -0.08]}, "conductivity_mass_in_electron_masses": {"300 K": [6.4, 6.4, 6.5, 6.9], "600 K": [7.8, 7.8, 7.8, 8.1], "900 K": [9.3, 9.3, 9.4, 9.7]}, "seebeck_mass_in_electron_masses": {"300 K": [8.3, 8.3, 8.3, 8.1], "600 K": [6.5, 6.5, 6.5, 6.2], "900 K": [5.0, 5.0, 5.0, 4.7]}, "highest_power_factor_over_relaxation_time_1e10_W_per_m_K2_s": {"300 K": 13, "600 K": 18, "900 K": 18}, "doping_at_that_power_factor_per_cm3": {"300 K": 1e+21, "600 K": 1e+21, "900 K": 1e+21}, "seebeck_coefficient_at_that_power_factor_microvolt_per_K": {"300 K": -181, "600 K": -230, "900 K": -246}, "gap_of_these_bands_eV": 5.64}, "structure": {"cell": {"a": 9.862, "b": 9.043, "c": 5.357, "beta": 107.41}, "sites": [["Na", "4e", 0, 0.1985, 0.25], ["Sc", "4e", 0, 0.6041, 0.25], ["Si", "8f", 0.2088, 0.0872, 0.7541], ["O", "8f", 0.1186, 0.4206, 0.1467], ["O", "8f", 0.1403, 0.2482, 0.6918], ["O", "8f", 0.1496, 0.0068, 0.9777]], "relaxed_in": "r²SCAN", "starting_structure": "a measured one from the Crystallography Open Database"}, "ground_state": {"method": "r²SCAN", "program": "dft", "energy_above_hull_meV_per_atom": 0, "magnetic_order": "none"}, "notes_on_the_results": {"notes": ["The electrons are so heavy that they may hop rather than move in bands, which the calculation assumes.", "The bands have a gap of 5.64 eV, against a gap of 5.64 eV without spin–orbit coupling.", "Within 0.3 eV of their bottom, the conduction bands have minima at a point near k = (0.17, 0, −0.44) (one valley) and at the zone-boundary point k = (0, 0, 0.5) (one valley, 0.02 eV higher). Here k is in the reciprocal axes of the conventional cell. Valleys with a barrier of under 15 meV between them count as one.", "The highest power factor is sought among the dopings of 10¹⁷ to 10²¹ per cm³ that give the coefficient the carriers' own sign, and leave the Fermi level within 0.5 eV of the gap. At 300, 600 and 900 K it is still rising at one of those limits."]}, "run_times": {"this_property": ["r²SCAN+SOC single point with band energies, 2 runs (20 atoms, 45 k-points): 24 s (bands at 51 k-points) and 34 s (bands at 96 k-points) on 16 vCPUs (AMD EPYC).", "BoltzTraP2, band interpolation and Boltzmann transport (20 atoms, 17 bands, 107 irreducible k-points): 5 s on 4 vCPUs (AMD EPYC).", "BoltzTraP2, band interpolation and search for valleys (20 atoms, 17 bands, 107 irreducible k-points): 2 s on 4 vCPUs (AMD EPYC).", "Together these used 16 vCPU-minutes."]}}